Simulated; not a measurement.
{"formula": "CdZn3O4", "space_group": "P3m1", "property": "vacancy", "of": {"defect": "O vacancy", "site": ["O", "1b", "1/3", "2/3", 0.9098], "charge": 0}, "method": {"name": "r²SCAN supercell, relaxed in a fixed cell", "program": "dft", "known_error": "In 25 pure metals the vacancy's energy was 0.3 eV from the measured one on average and up to 1.1 eV off, and O's in twelve oxides 0.8 eV and up to 1.9; no alloy or metallic compound was checked, and of magnetic compounds only two oxides, whose O vacancies were 0.3 and 0.9 eV too high."}, "notes": ["It is in a supercell of 96 atoms that repeats every 10.9 Å.", "In the compound the chemical potential of O is at most its element's, and wherever it is lower, the vacancy costs less by as much.", "Only the neutral defect was calculated, though in a crystal with a gap a charged one may cost less.", "An element's sites are numbered in the order in which the structure lists them.", "The remaining notes are on the crystal's structure and ground state.", "The gap of an oxide of Zn, Cd, In or tetravalent Sn in r²SCAN is often half the real one."], "caution": "The crystal's structure or ground state is in some doubt; see the notes after the results.", "structure": {"cell": {"a": 3.299, "c": 10.877}, "sites": [["Cd", "1a", 0, 0, 0], ["Zn", "1a", 0, 0, 0.4951], ["Zn", "1b", "1/3", "2/3", 0.2587], ["Zn", "1b", "1/3", "2/3", 0.7311], ["O", "1a", 0, 0, 0.2029], ["O", "1a", 0, 0, 0.6755], ["O", "1b", "1/3", "2/3", 0.4393], ["O", "1b", "1/3", "2/3", 0.9098]], "relaxed_in": "r²SCAN", "starting_structure": "a calculated one from the Materials Project"}, "values": {"formation_energy_with_its_atom_put_in_its_element_eV": 1.79, "the_same_with_no_atom_moved_eV": 2.69, "element_as": "O₂ molecules", "change_of_net_moment_muB": 0.0}, "ground_state": {"method": "r²SCAN", "program": "dft", "energy_above_hull_meV_per_atom": 56, "magnetic_order": "none"}, "notes_on_the_results": {"notes": ["Of the sites that DFT relaxed, the cheapest is O4. In the unrelaxed cell, electrons or holes crowd the bands, for which our own rough estimate has taken 0.23 eV off. Without such corrections, relaxing gains 1.13 eV.", "Relaxing moves the nearest atoms: 1 Zn by 0.36 Å outwards; 3 Cd by 0.34 Å inwards. The distances that shorten by 0.4 Å or more, to under 3.6 Å, are 3 Cd–Cd from 3.30 to 2.75 Å.", "The crystal's gap in r²SCAN is 0.59 eV, and the vacancy leaves no level deep in it, and no free electrons or holes. Its filled levels lie up to about 0.1 eV above the valence band, so any electrons that it frees lie there or lower.", "A learned potential (PET-OMat) gave DFT its first guess, and found no other low minimum by pushing the atoms around this vacancy. From the undistorted crystal, DFT reached the same energy. Further sites were relaxed only with that potential, which puts O1, O3 and O2 higher, though it can misrank them.", "The remaining notes are on the crystal's structure and ground state.", "Another structure of this formula, one from Alexandria in space group Pmn2_1, lies 31 meV per atom below the crystal."]}, "run_times": {"this_property": ["The learned potential PET-OMat, relaxations of a supercell with a vacancy (95 atoms, 4 defect positions): 53 s on 16 vCPUs (AMD EPYC).", "r²SCAN relaxation in a fixed cell, 3 runs (12 k-points): from 29 s (96 atoms, 5 steps) to 47 s (95 atoms, 7 steps) on 16 vCPUs (AMD EPYC), summing to 1.9 min.", "r²SCAN single point, 6 runs (95 atoms): from 25 s (12 k-points) to 98 s (4×4×4 k-mesh) on 16 vCPUs (AMD EPYC), summing to 5.0 min.", "r²SCAN single point, 2 runs (8 atoms): 6 s (144 k-points) and 22 s (768 k-points) on 4 vCPUs (Intel Xeon Platinum 8488C).", "Together these used 2.1 vCPU-hours.", "Its runs, timed or not, include those on the perfect crystal, but not any shared ones behind its element's energy."]}}